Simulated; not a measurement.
{"formula": "Pt2AgZn3", "space_group": "P4/mmm", "property": "optical response and colour of a metal", "method": {"name": "r²SCAN", "program": "dft", "known_error": "In our tests on 21 metals, its reflectance near 633 nm missed the measured one by 4 percentage points in the median, but by 19 to 28 in copper, TiN and AuAl₂, and in an earlier test by 38 in VN."}, "notes": ["The spectrum is that of independent particles, without local fields or spin–orbit coupling. The free electrons' damping isn't calculated, but taken as 0.1 eV. The transitions between bands are smeared by 0.1 eV, and their lifetimes, which would smooth peaks and dips, are left out.", "A reflectance is a flat surface's at normal incidence, and the colour is that of its mirror reflection in daylight. They and ε are means over polarisations. The film is free-standing and has that mean ε, and the sunlight is AM1.5G. The sphere is far smaller than the wavelength, and a value for a range is a mean over photon energy.", "The lowest plasmon is taken as the first energy at which ε₁ rises through zero with an ε₂ under 2, or under 5 if that zero is sharp."], "values": {"unscreened_plasma_energy_of_free_electrons_eV": 6.98, "least_unscreened_plasma_energy_over_polarisations_eV": 6.34, "polarisation_of_plasmon_and_onset": "along c", "lowest_plasmon_eV": null, "interband_onset_eV": null, "reflectance_percent": {"450 nm": 48, "550 nm": 61, "633 nm": 68, "650 nm": 69}, "permittivity_at_633_nm": {"ε1": -10, "ε2": 12}, "interband_ε2": {"0.5 eV": 48, "0.75 eV": 29, "1 eV": 27, "1.25 eV": 21, "1.5 eV": 15, "2 eV": 11, "3 eV": 9.5, "5 eV": 6.8}, "plasmonic_quality_−ε1/ε2_at_633_nm": 0.83, "colour_CIELAB": {"L*": 83, "a*": 2, "b*": 12, "C*": 13}, "sunlight_absorbed_by_an_opaque_piece_percent": 31, "daylight_through_a_10_nm_film_percent": 37, "width_of_hyperbolic_range_eV": 0.0, "absorption_of_a_small_sphere_in_water_um2_per_um3": {"400 to 700 nm": 23, "700 to 1350 nm": 4.3}, "mean_interband_ε2_from_800_to_2500_nm": 26}, "structure": {"cell": {"a": 2.857, "c": 10.779}, "sites": [["Pt", "2g", 0, 0, 0.338], ["Ag", "1a", 0, 0, 0], ["Zn", "1d", 0.5, 0.5, 0.5], ["Zn", "2h", 0.5, 0.5, 0.1807]], "relaxed_in": "r²SCAN", "starting_structure": "a calculated one from the Alexandria database"}, "ground_state": {"method": "r²SCAN", "program": "dft", "energy_above_hull_meV_per_atom": 36, "magnetic_order": "none"}, "notes_on_the_results": {"notes": ["The free electrons' plasma energy is 6.98 eV (6.3 across c and 8.1 along c). The plasmon is given for light polarised along c, where the crystal conducts best. That polarisation's ε₁ first rises through zero at 7.88 eV, but with an ε₂ of 3.4 that is too damped to count as a plasmon. With such a loss a zero counts only if its width is under a fifth of its energy, and this one's width is 7.03 eV. That polarisation has no plasmon up to 24 eV.", "For light polarised along c, the ε₂ of the transitions between bands is already over 1 at 0.3 eV, the lowest energy that is looked at, so no onset is given.", "At 633 nm, by axis, ε is −6.5 + 15i across c and −17 + 5.9i along c. Depending on the polarisation, it reflects 59% across c and 86% along c, a contrast of 27 points.", "The absorption of a small sphere of it in water has no strong, clear peak between 0.5 and 5 eV, but rises to 66 μm² per μm³ by 5 eV. The sphere's plasmon needs ε₁ near −3.5 and a small ε₂.", "From 4.63 eV to 5.34 eV, ε₁ is negative for one polarisation and positive for another, and that is the widest of several such stretches. But to count as hyperbolic it has to be larger in size than ε₂ in both, and no such range is 0.05 eV wide. Within that stretch it comes nearest at 4.92 eV, where ε is 0.95 + 7.2i across c and −1.8 + 5.1i along c."]}, "run_times": {"this_property": ["r²SCAN single point with independent-particle optics (6 atoms, 676 k-points, 338-point k-mesh for the optics, 85 bands, k·p interpolation between the k-points): 61 s on 4 vCPUs (AMD EPYC)."]}}